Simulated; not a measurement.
{"formula": "FeP5O15", "space_group": "P2_1/m", "property": "phonon spectrum", "method": {"name": "harmonic phonons by finite displacements in r²SCAN+U+rVV10", "program": "The DFT code for the forces and phonopy 4.13 for the interpolation, with our own scripts for the force constants and sums", "known_error": "Our tests against measurement had no spectrum whose electrons changed their state."}, "notes": ["Wavevectors q are in the reciprocal axes of the conventional cell.", "The remaining notes are on the crystal's structure and ground state.", "In our tests on oxides, the gap in r²SCAN with a U missed measured ones by 0.5 eV on average, and was about as often too wide as too narrow.", "r²SCAN+U+rVV10 can choose the wrong magnetic order, or give one to a crystal that really has none."], "caution": "Some of these results are doubtful; see the notes after them.", "values": {"has_imaginary_modes": null, "highest_frequency_cm-1": null, "mean_frequency_cm-1": null, "zero_point_energy_meV_per_atom": null, "vibrational_entropy_J_per_K_mol_atoms": null, "isochoric_heat_capacity_J_per_K_mol_atoms": null}, "structure": {"cell": {"a": 5.062, "b": 13.595, "c": 8.843, "beta": 105.73}, "sites": [["Fe", "2a", 0, 0, 0], ["P", "2e", 0.453, 0.25, 0.5104], ["P", "4f", 0.418, 0.0741, 0.3241], ["P", "4f", 0.4747, 0.6408, 0.97], ["O", "2e", 0.4149, 0.25, 0.6729], ["O", "2e", 0.4184, 0.25, -0.0033], ["O", "2e", 0.7574, 0.25, 0.5315], ["O", "4f", 0.1808, 0.018, 0.2273], ["O", "4f", 0.2018, 0.6284, 1.0006], ["O", "4f", 0.2972, 0.075, 0.9454], ["O", "4f", 0.2982, 0.1613, 0.407], ["O", "4f", 0.3488, 0.5213, 0.5602], ["O", "4f", 0.429, 0.6332, 0.7833]], "relaxed_in": "r²SCAN+U+rVV10 (U = 2.5 eV on Fe)", "starting_structure": "a calculated one from the Alexandria database"}, "ground_state": {"method": "r²SCAN+U+rVV10", "program": "dft", "energy_above_hull_meV_per_atom": 126, "magnetic_order": "ferromagnetic"}, "notes_on_the_results": {"notes": ["The spectrum isn't settled, since shifts of the atoms by about 0.003 Å changed the energy or the moments by more than harmonic forces allow.", "So the following numbers, which the forces give all the same, don't count as values. They may be far off, and show neither that the crystal is stable nor that it would distort. They were found by frozen waves at 8 distinct wavevectors, interpolated by phonopy from a superlattice that is at least 10 Å across. The lowest mode is 14i cm⁻¹ at q = (0, 0, 1/2).", "At Γ the optical modes are at 17, 45, 46, 49, 73, 80, 83, 87, 91, 97, 107, 124, 126, 127, 132, 140, 152, 162, 170, 179, 186, 201, 202, 208, 209, 212, 213, 214, 219, 226, 230, 242, 243, 245, 258, 267, 280, 286, 287, 292, 295, 305, 314, 321, 325, 327, 333, 336, 339, 345, 345, 377, 382, 397, 400, 403, 404, 410, 414, 425, 434, 436, 442, 461, 470, 471, 472, 473, 496, 501, 501, 508, 513, 516, 522, 537, 539, 541, 566, 569, 569, 594, 602, 683, 691, 697, 699, 701, 703, 766, 766, 767, 769, 899, 904, 915, 935, 936, 954, 1006, 1034, 1042, 1046, 1047, 1059, 1060, 1075, 1083, 1109, 1112, 1158, 1158, 1160, 1164, 1164, 1185, 1194, 1206, 1208, 1210, 1214, 1275 and 1285 cm⁻¹. The whole spectrum's top is 1334 cm⁻¹.", "On the zone's boundary, where a wave doubles the cell, the lowest mode at each point is 14i cm⁻¹ at q = (0, 0, 1/2), 10 cm⁻¹ at q = (1/2, 0, 0), 11 cm⁻¹ at q = (1/2, 1/2, 0), 14 cm⁻¹ at q = (0, 1/2, 0), 27 cm⁻¹ at q = (1/2, 1/2, 1/2), 28 cm⁻¹ at q = (1/2, 0, 1/2) and 29 cm⁻¹ at q = (0, 1/2, 1/2).", "With every imaginary mode, which is 0.6% of all, taken as a real one of the same size, the sums over the zone give a mean frequency of 524 cm⁻¹, a zero-point energy of 97.5 meV per atom, and at 298 K an entropy of 16.7 and a heat capacity of 15.6 J/(K·mol of atoms). The lowest gap in the spectrum runs from 584 to 594 cm⁻¹."]}, "run_times": {"this_property": ["r²SCAN+U+rVV10 single point, 304 runs (spin-polarised): from 33 s (42 atoms, 48 k-points) to 7.5 min (84 atoms, 24 k-points) on 16 vCPUs, summing to 9.5 h.", "PBEsol+U single point, 2 runs (42 atoms, 16 k-points, spin-polarised): 52 to 57 s each on 4 vCPUs (Intel Xeon).", "PBEsol+U single point (42 atoms, 96 k-points, spin-polarised): 47 s on 16 vCPUs (AMD EPYC).", "PBEsol+U search for the lowest filling of the orbitals (42 atoms, 6 k-points, spin-polarised, light settings): 98 s on 4 vCPUs (Intel Xeon).", "PBEsol+U relaxation, 2 runs (42 atoms, spin-polarised): 84 s (40 k-points, 10 steps) and 84 s (84 k-points, 6 steps) on 16 vCPUs (AMD EPYC).", "PBEsol+U single point with band energies, 4 runs (42 atoms, 84 k-points, spin-polarised): from 37 s (bands at 9 k-points) to 89 s (bands at 106 k-points) on 16 vCPUs (AMD EPYC), summing to 4.6 min.", "PBEsol+U DFPT permittivity and Born charges with their ground state (42 atoms, 84 k-points, further k-points of its own for the field's response, spin-polarised): 4.2 min on 16 vCPUs (AMD EPYC).", "phonopy, phonon spectrum and thermal properties from given force constants (42 atoms): 5 s on 4 vCPUs (Intel Xeon).", "Together these used 156 vCPU-hours."]}}